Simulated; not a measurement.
{"series": "Core levels of the products of the adsorption of the methylchlorosilanes on bare C54-TiSi₂(001)", "what_changes": "the number of Cl", "about": "These values are gathered from the members' own records, and the series may have further members that aren't given here. A pair of members is compared in the methods that have both. The methods disagree on it if two put it in opposite orders, each by more than any stated margin, and it's otherwise too close to tell if one is within that margin. Signs are counted likewise. A percentage is null where the mean size is within the margin. Agreement between methods doesn't show that they're right.", "quantities": [{"quantity": "Si 2p3/2 binding energy from the Fermi level, in eV", "methods_and_checks": ["Plane-wave PAW DFT in VASP 6.6.1, as the difference of total energies with and without a core hole, corrected on a surface for the hole's periodic images. Each functional takes the same structure, which r²SCAN+rVV10 in our DFT code relaxed, mostly from a learned potential's proposal. Each element's binding energies are tied to one measured line, so the functionals' agreement on their size shows little, and it's their changes between members that test them. The runs have a frozen core, and on our test molecules r²SCAN's 2p shifts of Al, Si, P and S were on average 6 to 7% larger than all-electron PySCF's, by up to 0.6 eV, and some metals' were off by as large a share or more. A small shift whose initial- and final-state parts nearly cancel can be off by a larger one. A member with unlike atoms of an element gives the sort that its note names. Unless the quantity names an element, that atom can be of another element from one member to the next, as the one that binds comes first. Outside metals each face has its own zero, its vacuum level, so a change of binding energy between faces includes that of their potentials, and spectra wouldn't show it as it stands. Members can differ in their site and coverage, and their own records have the known errors."], "members": [{"member": "SiMe3Cl", "note": "2p3/2 of Si in C3H9Si, bonded to 3 C, and to Si of the surface; its sort is unchecked against measurements", "r²SCAN": 100.08, "RPBE": 100.07, "PBEsol": 100.11}, {"member": "SiMe2Cl2", "note": "2p3/2 of Si in C2H6ClSi, bonded to 2 C and Cl, and to Si of the surface; its sort is unchecked against measurements", "r²SCAN": 100.89, "RPBE": 100.84, "PBEsol": 100.87}, {"member": "SiMeCl3", "note": "2p3/2 of Si in CH3Cl2Si, bonded to C and 2 Cl, and to Si of the surface; its sort is unchecked against measurements", "r²SCAN": 101.72, "RPBE": 101.61, "PBEsol": 101.64}, {"member": "SiCl4", "note": "2p3/2 of Si in Cl3Si, bonded to 3 Cl, and to Si of the surface; its sort is unchecked against measurements", "r²SCAN": 102.13, "RPBE": 101.97, "PBEsol": 101.99}], "agreement": {"margin": 0.1, "all methods": {"on_each_member's_sign": {"agree": 4, "disagree": 0}, "on_each_pair's_order": {"agree": 6, "disagree": 0}}, "RPBE against r²SCAN": {"on_each_member's_sign": {"agree": 4, "disagree": 0}, "on_each_pair's_order": {"agree": 6, "disagree": 0}, "mean_difference": -0.0825, "mean_absolute_difference_as_percent_of_the_mean_size": 0.1, "mean_absolute_difference_in_changes_between_members_as_percent_of_their_mean_size": 7.3}, "PBEsol against r²SCAN": {"on_each_member's_sign": {"agree": 4, "disagree": 0}, "on_each_pair's_order": {"agree": 6, "disagree": 0}, "mean_difference": -0.0525, "mean_absolute_difference_as_percent_of_the_mean_size": 0.1, "mean_absolute_difference_in_changes_between_members_as_percent_of_their_mean_size": 8.2}}}, {"quantity": "shift of the named atom's line from the free molecule's, in eV", "methods_and_checks": ["Plane-wave PAW DFT in VASP 6.6.1, as the difference of total energies with and without a core hole, corrected on a surface for the hole's periodic images. Each functional takes the same structure, which r²SCAN+rVV10 in our DFT code relaxed, mostly from a learned potential's proposal. Each element's binding energies are tied to one measured line, so the functionals' agreement on their size shows little, and it's their changes between members that test them. The runs have a frozen core, and on our test molecules r²SCAN's 2p shifts of Al, Si, P and S were on average 6 to 7% larger than all-electron PySCF's, by up to 0.6 eV, and some metals' were off by as large a share or more. A small shift whose initial- and final-state parts nearly cancel can be off by a larger one. A member with unlike atoms of an element gives the sort that its note names. Unless the quantity names an element, that atom can be of another element from one member to the next, as the one that binds comes first. Outside metals each face has its own zero, its vacuum level, so a change of binding energy between faces includes that of their potentials, and spectra wouldn't show it as it stands. Members can differ in their site and coverage, and their own records have the known errors."], "members": [{"member": "SiMe3Cl", "note": "2p3/2 of Si in C3H9Si, bonded to 3 C, and to Si of the surface; counted from free SiMe3Cl's Si bonded to 3 C and Cl; its sort is unchecked against measurements", "r²SCAN": -3.08, "RPBE": -3.07, "PBEsol": -2.94}, {"member": "SiMe2Cl2", "note": "2p3/2 of Si in C2H6ClSi, bonded to 2 C and Cl, and to Si of the surface; counted from free SiMe2Cl2's Si bonded to 2 C and 2 Cl; its sort is unchecked against measurements", "r²SCAN": -3.41, "RPBE": -3.39, "PBEsol": -3.26}, {"member": "SiMeCl3", "note": "2p3/2 of Si in CH3Cl2Si, bonded to C and 2 Cl, and to Si of the surface; counted from free SiMeCl3's Si bonded to C and 3 Cl; its sort is unchecked against measurements", "r²SCAN": -3.67, "RPBE": -3.66, "PBEsol": -3.52}, {"member": "SiCl4", "note": "2p3/2 of Si in Cl3Si, bonded to 3 Cl, and to Si of the surface; counted from free SiCl4's Si bonded to 4 Cl; its sort is unchecked against measurements", "r²SCAN": -4.3, "RPBE": -4.28, "PBEsol": -4.15}], "agreement": {"margin": 0.1, "all methods": {"on_each_member's_sign": {"agree": 4, "disagree": 0}, "on_each_pair's_order": {"agree": 6, "disagree": 0}}, "RPBE against r²SCAN": {"on_each_member's_sign": {"agree": 4, "disagree": 0}, "on_each_pair's_order": {"agree": 6, "disagree": 0}, "mean_difference": 0.015, "mean_absolute_difference_as_percent_of_the_mean_size": 0.4, "mean_absolute_difference_in_changes_between_members_as_percent_of_their_mean_size": 1.0}, "PBEsol against r²SCAN": {"on_each_member's_sign": {"agree": 4, "disagree": 0}, "on_each_pair's_order": {"agree": 6, "disagree": 0}, "mean_difference": 0.147, "mean_absolute_difference_as_percent_of_the_mean_size": 4.1, "mean_absolute_difference_in_changes_between_members_as_percent_of_their_mean_size": 0.8}}}, {"quantity": "Cl 2p3/2 binding energy from the Fermi level, in eV", "methods_and_checks": ["Plane-wave PAW DFT in VASP 6.6.1, as the difference of total energies with and without a core hole, corrected on a surface for the hole's periodic images. Each functional takes the same structure, which r²SCAN+rVV10 in our DFT code relaxed, mostly from a learned potential's proposal. Each element's binding energies are tied to one measured line, so the functionals' agreement on their size shows little, and it's their changes between members that test them. The runs have a frozen core, and on our test molecules r²SCAN's 2p shifts of Al, Si, P and S were on average 6 to 7% larger than all-electron PySCF's, by up to 0.6 eV, and some metals' were off by as large a share or more. A small shift whose initial- and final-state parts nearly cancel can be off by a larger one. A member with unlike atoms of an element gives the sort that its note names. Unless the quantity names an element, that atom can be of another element from one member to the next, as the one that binds comes first. Outside metals each face has its own zero, its vacuum level, so a change of binding energy between faces includes that of their potentials, and spectra wouldn't show it as it stands. Members can differ in their site and coverage, and their own records have the known errors."], "members": [{"member": "SiMe3Cl", "note": "2p3/2 of Cl, bonded to Ti of the surface; its sort is unchecked against measurements", "r²SCAN": 198.16, "RPBE": 198.17, "PBEsol": 198.21}, {"member": "SiMe2Cl2", "note": "2p3/2 of Cl, bonded to Ti of the surface; its sort is unchecked against measurements", "r²SCAN": 198.15, "RPBE": 198.16, "PBEsol": 198.2}, {"member": "SiMeCl3", "note": "2p3/2 of Cl, bonded to Ti of the surface; its sort is unchecked against measurements", "r²SCAN": 198.18, "RPBE": 198.18, "PBEsol": 198.24}, {"member": "SiCl4", "note": "2p3/2 of Cl, bonded to Ti of the surface; its sort is unchecked against measurements", "r²SCAN": 198.07, "RPBE": 198.09, "PBEsol": 198.13}], "agreement": {"margin": 0.1, "all methods": {"on_each_member's_sign": {"agree": 4, "disagree": 0}, "on_each_pair's_order": {"agree": 0, "disagree": 0, "too_close_to_tell": 6}}, "RPBE against r²SCAN": {"on_each_member's_sign": {"agree": 4, "disagree": 0}, "on_each_pair's_order": {"agree": 0, "disagree": 0, "too_close_to_tell": 6}, "mean_difference": 0.01, "mean_absolute_difference_as_percent_of_the_mean_size": 0.0, "mean_absolute_difference_in_changes_between_members_as_percent_of_their_mean_size": null}, "PBEsol against r²SCAN": {"on_each_member's_sign": {"agree": 4, "disagree": 0}, "on_each_pair's_order": {"agree": 1, "disagree": 0, "too_close_to_tell": 5}, "mean_difference": 0.055, "mean_absolute_difference_as_percent_of_the_mean_size": 0.0, "mean_absolute_difference_in_changes_between_members_as_percent_of_their_mean_size": null}}}, {"quantity": "C 1s binding energy from the Fermi level, in eV", "methods_and_checks": ["Plane-wave PAW DFT in VASP 6.6.1, as the difference of total energies with and without a core hole, corrected on a surface for the hole's periodic images. Each functional takes the same structure, which r²SCAN+rVV10 in our DFT code relaxed, mostly from a learned potential's proposal. Each element's binding energies are tied to one measured line, so the functionals' agreement on their size shows little, and it's their changes between members that test them. The runs have a frozen core, and on our test molecules r²SCAN's 2p shifts of Al, Si, P and S were on average 6 to 7% larger than all-electron PySCF's, by up to 0.6 eV, and some metals' were off by as large a share or more. A small shift whose initial- and final-state parts nearly cancel can be off by a larger one. A member with unlike atoms of an element gives the sort that its note names. Unless the quantity names an element, that atom can be of another element from one member to the next, as the one that binds comes first. Outside metals each face has its own zero, its vacuum level, so a change of binding energy between faces includes that of their potentials, and spectra wouldn't show it as it stands. Members can differ in their site and coverage, and their own records have the known errors."], "members": [{"member": "SiMe3Cl", "note": "1s of C in C3H9Si, bonded to 3 H and Si, and to Ti of the surface; its sort is unchecked against measurements", "r²SCAN": 284.58, "RPBE": 284.55, "PBEsol": 284.56}, {"member": "SiMe2Cl2", "note": "1s of C in C2H6ClSi, bonded to 3 H and Si; its sort is unchecked against measurements", "r²SCAN": 284.65, "RPBE": 284.65, "PBEsol": 284.63}, {"member": "SiMeCl3", "note": "1s of C in CH3Cl2Si, bonded to 3 H and Si; its own record has a doubt; its sort is unchecked against measurements", "r²SCAN": 284.8, "RPBE": 284.77, "PBEsol": 284.78}], "agreement": {"margin": 0.1, "all methods": {"on_each_member's_sign": {"agree": 3, "disagree": 0}, "on_each_pair's_order": {"agree": 2, "disagree": 0, "too_close_to_tell": 1}}, "RPBE against r²SCAN": {"on_each_member's_sign": {"agree": 3, "disagree": 0}, "on_each_pair's_order": {"agree": 2, "disagree": 0, "too_close_to_tell": 1}, "mean_difference": -0.02, "mean_absolute_difference_as_percent_of_the_mean_size": 0.0, "mean_absolute_difference_in_changes_between_members_as_percent_of_their_mean_size": 13.6}, "PBEsol against r²SCAN": {"on_each_member's_sign": {"agree": 3, "disagree": 0}, "on_each_pair's_order": {"agree": 2, "disagree": 0, "too_close_to_tell": 1}, "mean_difference": -0.02, "mean_absolute_difference_as_percent_of_the_mean_size": 0.0, "mean_absolute_difference_in_changes_between_members_as_percent_of_their_mean_size": 0.0}}}, {"quantity": "shift from the substrate's own line, of a surface atom that the species has changed, in eV", "methods_and_checks": ["Plane-wave PAW DFT in VASP 6.6.1, as the difference of total energies with and without a core hole, corrected on a surface for the hole's periodic images. Each functional takes the same structure, which r²SCAN+rVV10 in our DFT code relaxed, mostly from a learned potential's proposal. Each element's binding energies are tied to one measured line, so the functionals' agreement on their size shows little, and it's their changes between members that test them. The runs have a frozen core, and on our test molecules r²SCAN's 2p shifts of Al, Si, P and S were on average 6 to 7% larger than all-electron PySCF's, by up to 0.6 eV, and some metals' were off by as large a share or more. A small shift whose initial- and final-state parts nearly cancel can be off by a larger one. A member with unlike atoms of an element gives the sort that its note names. Unless the quantity names an element, that atom can be of another element from one member to the next, as the one that binds comes first. Outside metals each face has its own zero, its vacuum level, so a change of binding energy between faces includes that of their potentials, and spectra wouldn't show it as it stands. Members can differ in their site and coverage, and their own records have the known errors."], "members": [{"member": "SiMe3Cl", "note": "2p3/2 of surface Ti bonded to 8 Si, and to Cl of the species; its sort is unchecked against measurements", "r²SCAN": 0.94, "RPBE": 0.87, "PBEsol": 0.87}, {"member": "SiMe2Cl2", "note": "2p3/2 of surface Ti bonded to 8 Si, and to Cl of the species; its sort is unchecked against measurements", "r²SCAN": 0.63, "RPBE": 0.57, "PBEsol": 0.58}, {"member": "SiMeCl3", "note": "2p3/2 of surface Ti bonded to 8 Si, and to Cl of the species; its sort is unchecked against measurements", "r²SCAN": 0.59, "RPBE": 0.54, "PBEsol": 0.54}, {"member": "SiCl4", "note": "2p3/2 of surface Ti bonded to 8 Si, and to Cl of the species; its sort is unchecked against measurements", "r²SCAN": 0.52, "RPBE": 0.48, "PBEsol": 0.49}], "agreement": {"margin": 0.1, "all methods": {"on_each_member's_sign": {"agree": 4, "disagree": 0}, "on_each_pair's_order": {"agree": 3, "disagree": 0, "too_close_to_tell": 3}}, "RPBE against r²SCAN": {"on_each_member's_sign": {"agree": 4, "disagree": 0}, "on_each_pair's_order": {"agree": 3, "disagree": 0, "too_close_to_tell": 3}, "mean_difference": -0.055, "mean_absolute_difference_as_percent_of_the_mean_size": 8.2, "mean_absolute_difference_in_changes_between_members_as_percent_of_their_mean_size": 7.7}, "PBEsol against r²SCAN": {"on_each_member's_sign": {"agree": 4, "disagree": 0}, "on_each_pair's_order": {"agree": 3, "disagree": 0, "too_close_to_tell": 3}, "mean_difference": -0.05, "mean_absolute_difference_as_percent_of_the_mean_size": 7.5, "mean_absolute_difference_in_changes_between_members_as_percent_of_their_mean_size": 9.2}}}]}